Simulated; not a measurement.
{"formula": "Bi2MgTe4", "space_group": "R-3m", "property": "Seebeck coefficient against doping and temperature", "of": {"carriers": "electrons"}, "method": {"name": "Boltzmann equation at a constant relaxation time, on HSE06's bands with spin–orbit coupling, as our own script fitted them to its levels and r²SCAN's", "program": "The DFT code and BoltzTraP2 26.3.1", "known_error": "In our tests on 16 doped crystals with gaps under 1 eV in r²SCAN, it missed 66 measured coefficients by 20 μV/K in the median, and nine in ten by under 70. Our checks add no k-points between the lines that a note describes, so a value can occasionally be off by several times what they show, above all where many bands cross near an edge, as in a supercell."}, "notes": ["The undoped values hang on the gap, and the coefficient above all on the assumption that electrons and holes have the same relaxation time. At 300 K they hold only for a perfect crystal, since a real one's defects can outnumber so few carriers.", "Each mass is that of one parabolic band with as many electrons and the same conductivity or Seebeck coefficient. Those are of the electrons alone, and count the undoped crystal's own among them.", "While one sign of carrier conducts, the coefficient depends on how the relaxation time changes with energy, and not on its length. The second set of values has scattering in proportion to the density of states, which in doped crystals missed measurements by more, nearly always falling short, and sometimes had the wrong sign.", "Doping only moves the Fermi level in the static crystal's bands, which is crude at 10²¹ per cm³. Phonon drag and polarons are left out, and whether the crystal can be so doped or so heated isn't calculated.", "The remaining notes are on the crystal's structure and ground state.", "The ground state's two gaps alone don't show whether spin–orbit coupling has inverted the bands.", "Without spin–orbit coupling, the gap in r²SCAN+rVV10 of a compound of Pb, Bi or Po can be far wider than the real one, as it is in PbTe and Bi₂Te₃.", "With spin–orbit coupling a gap in r²SCAN+rVV10 is usually too narrow, unless the bands are inverted, so it needn't be nearer the real one than the gap without."], "caution": "Some of these results are doubtful; see the notes after them.", "values": {"net_doping_per_cm3": [1e+18, 1e+19, 1e+20, 1e+21], "seebeck_coefficient_microvolt_per_K": {"300 K": [-323, -153, -45, null], "600 K": [-263, -241, -101, null], "900 K": [-97, -210, -153, null]}, "seebeck_coefficient_with_scattering_by_density_of_states_microvolt_per_K": {"300 K": [-244, -76, -13, null], "600 K": [-266, -162, -37, null], "900 K": [-174, -180, -71, null]}, "seebeck_coefficient_by_axis_microvolt_per_K": {"a": {"300 K": [-326, -155, -44, null], "600 K": [-283, -243, -100, null], "900 K": [-123, -220, -150, null]}, "c": {"300 K": [-265, -73, null, null], "600 K": [163, -145, null, null], "900 K": [307, 108, -285, null]}}, "conductivity_over_relaxation_time_1e18_per_ohm_m_s": {"300 K": [0.12, 1.0, 5.5, null], "600 K": [0.15, 0.78, 5.2, null], "900 K": [0.58, 0.86, 4.9, null]}, "conductivity_over_relaxation_time_by_axis_1e18_per_ohm_m_s": {"a": {"300 K": [0.18, 1.5, 8.3, null], "600 K": [0.21, 1.1, 7.7, null], "900 K": [0.82, 1.3, 7.2, null]}, "c": {"300 K": [0.014, 0.09, null, null], "600 K": [0.019, 0.045, null, null], "900 K": [0.11, 0.083, 0.27, null]}}, "undoped_seebeck_coefficient_microvolt_per_K": {"300 K": -276, "600 K": -134, "900 K": -74}, "undoped_seebeck_coefficient_with_scattering_by_density_of_states_microvolt_per_K": {"300 K": -417, "600 K": -235, "900 K": -168}, "undoped_seebeck_coefficient_by_axis_microvolt_per_K": {"a": {"300 K": -351, "600 K": -168, "900 K": -102}, "c": {"300 K": 377, "600 K": 310, "900 K": 322}}, "undoped_conductivity_over_relaxation_time_1e18_per_ohm_m_s": {"300 K": 0.0016, "600 K": 0.11, "900 K": 0.57}, "undoped_conductivity_over_relaxation_time_by_axis_1e18_per_ohm_m_s": {"a": {"300 K": 0.0022, "600 K": 0.15, "900 K": 0.8}, "c": {"300 K": 0.0005, "600 K": 0.023, "900 K": 0.11}}, "undoped_carriers_of_each_sign_per_cm3": {"300 K": 9100000000000000.0, "600 K": 9e+17, "900 K": 6e+18}, "fermi_level_above_the_conduction_band_bottom_eV": {"300 K": [-0.03, 0.05, 0.19, null], "600 K": [-0.11, -0.01, 0.17, null], "900 K": [-0.12, -0.06, 0.14, null]}, "conductivity_mass_in_electron_masses": {"300 K": [0.23, 0.27, 0.51, null], "600 K": [0.34, 0.37, 0.54, null], "900 K": [0.45, 0.46, 0.58, null]}, "seebeck_mass_in_electron_masses": {"300 K": [0.26, 0.29, 0.32, null], "600 K": [0.32, 0.33, 0.39, null], "900 K": [0.38, 0.38, 0.46, null]}, "highest_power_factor_over_relaxation_time_1e10_W_per_m_K2_s": {"300 K": 2.9, "600 K": 8.4, "900 K": 16}, "doping_at_that_power_factor_per_cm3": {"300 K": 4e+20, "600 K": 4e+20, "900 K": 5e+20}, "seebeck_coefficient_at_that_power_factor_microvolt_per_K": {"300 K": -42, "600 K": -69, "900 K": -89}, "with_a_coefficient_of_at_least_100_microvolt_per_K": {"highest_power_factor_over_relaxation_time_1e10_W_per_m_K2_s": {"300 K": 2.4, "600 K": 5.6, "900 K": 16}, "doping_at_that_power_factor_per_cm3": {"300 K": 1e+19, "600 K": 4e+19, "900 K": 4e+20}, "seebeck_coefficient_at_that_power_factor_microvolt_per_K": {"300 K": -144, "600 K": -152, "900 K": -101}}, "gap_of_these_bands_eV": 0.32}, "structure": {"cell": {"a": 4.337, "c": 42.497}, "sites": [["Bi", "6c", 0, 0, 0.2455], ["Mg", "3a", 0, 0, 0], ["Te", "6c", 0, 0, 0.1282], ["Te", "6c", 0, 0, 0.3714]], "relaxed_in": "r²SCAN+rVV10", "starting_structure": "a calculated one from the Alexandria database"}, "ground_state": {"method": "r²SCAN+rVV10", "program": "dft", "energy_above_hull_meV_per_atom": 12, "magnetic_order": "none"}, "notes_on_the_results": {"notes": ["The bands are r²SCAN's, corrected by a fit to HSE06's own levels at 40 k-points. Near the edges the fit misses a point that is left out of it by about 2 meV, on average.", "The bands have a gap of 0.32 eV, against a gap of 0.23 eV in r²SCAN with spin–orbit coupling. HSE06 was made self-consistent on a thin k-mesh, which can widen a narrow gap by about 0.05 eV.", "The sums count the calculated bands' states within 1.2 eV of the band edges, with BoltzTraP2's limit on the Fermi function's argument (fd._FD_XMAX) set to 60. For the second set, our script finds the mean squared velocity at each energy in bins of 0.005 meV, on up to eight randomly shifted k-meshes.", "BoltzTraP2 interpolated the bands from 803 k-points that symmetry leaves distinct, and misses further points near the edges by about 1 meV. The crystal's lattice planes lie up to 14.2 Å apart, so each k-point near a band edge was put on a line of 16 across the zone, at right angles to those planes. As a check, the sums were repeated with lines of half as many, and with a Fourier series that is smoother from one line to the next, each time with other random shifts. That changes the given tables of Seebeck coefficients and conductivities by 3% or less, with a coefficient's size taken as at least 86 μV/K and at most 500. The values along an axis are null wherever it conducts under 2% as well as the best, since the fit's errors of a few meV can exceed the bands' own dispersion along it.", "The undoped crystal's own electrons and holes change the coefficient by 10 μV/K or more up to 10¹⁸ per cm³ at 600 K and up to 10¹⁹ at 900 K, and the second set's often at heavier doping and lower temperature too. Those values hang on the gap, and on giving electrons and holes the same relaxation time.", "A Seebeck coefficient is also null where the Fermi level would lie over 0.5 eV beyond the gap, which wasn't calculated.", "The values without an axis are for grains of all orientations side by side. It can conduct under 5% as well along c as it does at best, so the coefficient there is of little use, and a few carriers of the other sign can set it.", "The highest power factor is sought among the dopings of 10¹⁷ to 10²¹ per cm³ that give the coefficient the carriers' own sign, and leave the Fermi level within 0.5 eV of the gap. At 300, 600 and 900 K its coefficient is under 100 μV/K in size, so the carriers' own conduction of heat would leave a poor thermoelectric."]}, "run_times": {"this_property": ["r²SCAN single point, 2 runs (7 atoms): 7 s (49 k-points) and 12 s (196 k-points) on 4 vCPUs (AMD EPYC).", "r²SCAN single point with band energies, 3 runs (7 atoms, 49 k-points): from 8 s (bands at 12 k-points) to 16 s (bands at 43 k-points) on 4 vCPUs (AMD EPYC), summing to 39 s.", "r²SCAN+SOC single point with band energies, 3 runs (7 atoms, 49 k-points): from 11 s (bands at 24 k-points) to 24 s (bands at 66 k-points) on 16 vCPUs (Intel Xeon), summing to 53 s.", "r²SCAN+SOC single point with band energies, 2 runs (7 atoms, 49 k-points): 14 s (bands at 4 k-points) and 31 s (bands at 12 k-points) on 4 vCPUs (Intel Xeon).", "Gaussian-process model of a hybrid's correction to the bands, 3 runs: 2 to 4 s each on 4 vCPUs (Intel Xeon), summing to 8 s.", "HSE06+SOC single point with band energies, 2 runs (7 atoms, 16 k-points, light settings): 2.7 min (bands at 16 k-points) and 3.8 min (bands at 20 k-points) on 16 vCPUs (Intel Xeon).", "r²SCAN+SOC single point with band energies, 6 runs (7 atoms, 49 k-points): from 22 s (bands at 119 k-points) to 25 s (bands at 118 k-points) on 16 vCPUs (Intel Xeon), summing to 2.4 min.", "BoltzTraP2, band interpolation and Boltzmann transport, 3 runs (7 atoms, 7 bands): from 25 s (411 irreducible k-points) to 32 s (803 irreducible k-points) on 4 vCPUs (AMD EPYC), summing to 85 s.", "Together these used 2.8 vCPU-hours."]}}